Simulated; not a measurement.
{"material": "HfO2 with La on 6.25% of the cation sites and compensating vacancies on 1.56% of the O sites, as a (111) film at -1% biaxial strain", "wanted": "its permittivity, stiffness and piezoelectric constants", "series": ["Fluorite oxides with 2 La on cation sites and 1 anion vacancy, in a cell of 32 formula units, as a (111) film at -1% strain: the host changes", "HfO2 with 2 X on cation sites and 1 anion vacancy, in a cell of 32 formula units, as a (111) film at -1% strain: the element X changes", "HfO2 with 2 La on cation sites and 1 anion vacancy, in a cell of 32 formula units, as a (111) film: the strain changes"], "method": "Plane-wave PAW DFT in our DFT code, at 0 K, in a neutral periodic cell of 32 formula units, Hf30La2O63, with a smooth cutoff centred at 570 eV (510 in HSE06). Structures were searched with the learned potential PET-MAD, and relaxed on the forces of r²SCAN+rVV10. The cations are in one fixed quasi-random arrangement. Vacancies and guest anions are on the lowest sites that a search of each stress-free phase found. The search for the tetragonal phase leans against forms in which Hf and Zr lose their eighth bond, so such a form can lie lower. The film is a bulk cell with no surfaces, whose plane is held at this strain from the same composition's stress-free polar phase (positive is tensile). It can stretch and shear out of that plane. The other phases are clamped to that plane, each in the lowest of the orientations that fit it best. One that wasn't found may last in an orientation that fits less well. Values in r²SCAN, PBEsol and LDA are each relaxed again in that functional, on its own lattice. Gaps are between the last filled and the first empty level on four k-points that include Γ, after a search for lower electronic states, and HSE06's are on the r²SCAN+rVV10 structures. Optical permittivities and Born charges are by perturbation theory, on k-points that our DFT code refines. The ions' harmonic response, the stiffness and the Berry phases are by finite differences on the k-point (¼, ¼, ¼).", "definitions": "Permittivities are relative and at fixed strain, stiffnesses are at fixed field, and piezoelectric constants are the proper ones. All are those of one domain, with no part from moving walls, hopping defects or a change of phase. Axes 1, 2 and 3 are x, y and z, which lie along or near each cell's a, b and c. In the polar phase a is the long axis, and c points along the polarisation as counted from the fluorite structure. The tetragonal phase has a cell like the fluorite's, and its fourfold axis is that of its largest shift, which is usually a. d33f is along the normal of the film, with the plane across it clamped. A mean is a third of the trace. Stiffnesses are the slopes of the stress in the strained state, and C13 is that of σ3. The effective polar frequency is that at which one vibration with all the Born charges' strength would give the ions' part of the permittivity. The shifts are means along axis 3, for a field or a strain along it, and linearity is tested only there. Coordinations are Hoppe's effective ones.", "known_errors": ["Mean errors of r²SCAN+rVV10 against measurements at room temperature, with marks that were set beforehand: monoclinic and polar fluorites' static permittivity, 17% on 4 values (mark 25%); bulk yttria-stabilised zirconia's static permittivity, 21% on 4 values (mark 20%) and 44% on 1 change with doping, which misses; doped tetragonal and cubic films' static permittivity, 41% on 6 values (mark 25%), which misses; yttria-stabilised zirconia's optical permittivity, 9% on 1 value (mark 10%).", "For HfO2 and its alloys alone, the sizes were off by these amounts: static permittivity −31 to +145% (8 values).", "For ZrO2 and its alloys alone, the sizes were off by these amounts: static permittivity −11 to +27% (6 values); optical permittivity +9% (1 value).", "Laboratories differ by up to about half on these permittivities. Stiffnesses, piezoelectric constants, strained films and uncompensated vacancies weren't checked against measurements.", "Against denser k-meshes, in one or two doped cells, the semilocal permittivities, stiffnesses and e33 moved by 0.2% at most, and the shears' e by under 2%, but the one k-point splits tetragonal HfO2's two equal principal values by up to 6%.", "In 16 polar cells VASP, along our DFT code's patterns of shifts, differed on average by 2.9% in the ions' part of ε33, 3.7% in e33 and 0.6% in C33.", "In 3 doped hafnias, the standard deviation between two or three quasi-random arrangements was 0 to 2% in the monoclinic phase's mean static permittivity, 1 to 5% in the polar one's, 18 to 39% in the tetragonal one's and 7 to 43% in e33.", "In 5 doped zirconias, the standard deviation between two or three quasi-random arrangements was 0 to 1% in the monoclinic phase's mean static permittivity, 1 to 10% in the polar one's, 2 to 7% in the tetragonal one's and 3 to 32% in e33."], "doubts": ["Some of these results are doubtful; see the notes after them."], "phases": {"polar orthorhombic (Pca2₁)": {"mean_static_permittivity": {"r²SCAN+rVV10": 21.4, "r²SCAN": 22.2, "PBEsol": 22.7, "LDA": 21.5}, "static_permittivity_normal_to_the_film": {"r²SCAN+rVV10": 22.5, "r²SCAN": 23.6, "PBEsol": 23.7, "LDA": 22.3}, "static_permittivity_11_22_33": {"r²SCAN+rVV10": [19.5, 22.4, 22.3], "r²SCAN": [20.4, 23.3, 23.0], "PBEsol": [20.5, 24.2, 23.3], "LDA": [19.4, 23.0, 22.1]}, "mean_optical_permittivity": {"r²SCAN+rVV10": 4.72, "r²SCAN": 4.69, "PBEsol": 5.12, "LDA": 5.14}, "e33_C_per_m2": {"r²SCAN+rVV10": -1.55, "r²SCAN": -1.41, "PBEsol": -1.47, "LDA": -1.66}, "e31_C_per_m2": {"r²SCAN+rVV10": -1.38, "r²SCAN": -1.6, "PBEsol": -1.32, "LDA": -1.09}, "e32_C_per_m2": {"r²SCAN+rVV10": -1.52, "r²SCAN": -1.54, "PBEsol": -1.44, "LDA": -1.41}, "e15_C_per_m2": {"r²SCAN+rVV10": -0.28, "r²SCAN": -0.41, "PBEsol": -0.26, "LDA": -0.16}, "e24_C_per_m2": {"r²SCAN+rVV10": 0.6, "r²SCAN": 0.58, "PBEsol": 0.65, "LDA": 0.68}, "d33f_pm_per_V": {"r²SCAN+rVV10": -4.02, "r²SCAN": -5.04, "PBEsol": -3.84, "LDA": -3.08}, "C11_C22_C33_GPa": {"r²SCAN+rVV10": [393, 380, 383], "r²SCAN": [372, 378, 386], "PBEsol": [375, 366, 369], "LDA": [409, 384, 380]}, "C23_C13_C12_GPa": {"r²SCAN+rVV10": [132, 125, 156], "r²SCAN": [129, 117, 146], "PBEsol": [129, 123, 151], "LDA": [138, 139, 170]}, "C44_C55_C66_GPa": {"r²SCAN+rVV10": [95, 89, 124], "r²SCAN": [92, 81, 118], "PBEsol": [87, 82, 117], "LDA": [93, 92, 126]}, "gap_eV": {"r²SCAN+rVV10": 3.97, "r²SCAN": 4.03, "PBEsol": 3.5, "LDA": 3.46, "HSE06": 5.05}, "lattice_constants_A": {"r²SCAN+rVV10": [5.238, 5.027, 5.082], "r²SCAN": [5.254, 5.04, 5.098], "PBEsol": [5.233, 5.027, 5.08], "LDA": [5.186, 4.985, 5.035]}, "what_explains_them_in_r²SCAN+rVV10": {"angles_deg": [89.1, 89.2, 89.3], "volume_per_cation_site_A3": 33.44, "density_g_per_cm3": 10.305, "by_element": {"La": {"coordination": 6.5, "bond_A": 2.381, "bader_charge_e": 2.13, "mean_born_charge_e": 4.31, "shift_against_O_pm_per_MV_per_cm": 0.81, "shift_against_O_pm_per_percent_of_strain": -1.87}, "Hf": {"coordination": 6.6, "bond_A": 2.123, "bader_charge_e": 2.72, "mean_born_charge_e": 5.18, "shift_against_O_pm_per_MV_per_cm": 0.73, "shift_against_O_pm_per_percent_of_strain": -1.08}, "O": {"coordination": 3.3, "bond_A": 2.128, "bader_charge_e": -1.36, "mean_born_charge_e": -2.6}}, "mean_stress_in_the_plane_GPa": -3.6, "anions'_mean_polar_shift_A": 0.282, "vacancies'_and_guest_anions'_sites": [{"what": "anion vacancy", "bonded_sites": ["Hf", "Hf", "La"], "nearest_dopant_A": 2.0}], "effective_polar_frequency_per_cm": 304, "ions'_part_of_the_permittivity_33": {"linear": 17.7, "between fields of ±1 MV/cm": 17.7}, "with_the_ions_clamped": {"e33_C_per_m2": 0.59, "C33_GPa": 447}, "ions'_part_of_e33_C_per_m2": {"linear": -2.14, "between strains of ±0.5%": -2.14}}}, "tetragonal (P4₂/nmc)": {"orientation": "It has its fourfold axis at about 55° to the film's normal.", "mean_static_permittivity": {"r²SCAN+rVV10": 30.7, "r²SCAN": 31.1, "PBEsol": 35.3, "LDA": 33.5}, "static_permittivity_normal_to_the_film": {"r²SCAN+rVV10": 34.0, "r²SCAN": 34.1, "PBEsol": 40.9, "LDA": 39.2}, "static_permittivity's_principal_values": {"r²SCAN+rVV10": [23.4, 29.9, 38.6], "r²SCAN": [24.0, 31.1, 38.3], "PBEsol": [24.8, 32.3, 48.7], "LDA": [23.9, 29.9, 46.8]}, "mean_optical_permittivity": {"r²SCAN+rVV10": 4.72, "r²SCAN": 4.7, "PBEsol": 5.13, "LDA": 5.16}, "gap_eV": {"r²SCAN+rVV10": 4.65, "r²SCAN": 4.67, "PBEsol": 4.16, "LDA": 4.16, "HSE06": 5.8}, "lattice_constants_A": {"r²SCAN+rVV10": [5.149, 5.1, 5.111], "r²SCAN": [5.164, 5.115, 5.125], "PBEsol": [5.143, 5.099, 5.107], "LDA": [5.094, 5.052, 5.06]}, "share_of_Hf_and_Zr_with_eight_bonds_of_those_that_vacancies_allow": {"r²SCAN+rVV10": 0.34, "r²SCAN": 0.3, "PBEsol": 0.34, "LDA": 0.53}, "what_explains_them_in_r²SCAN+rVV10": {"angles_deg": [88.0, 89.9, 89.5], "volume_per_cation_site_A3": 33.53, "density_g_per_cm3": 10.276, "by_element": {"La": {"coordination": 7.9, "bond_A": 2.446, "bader_charge_e": 2.15, "mean_born_charge_e": 4.22, "shift_against_O_pm_per_MV_per_cm": 0.64}, "Hf": {"coordination": 6.6, "bond_A": 2.131, "bader_charge_e": 2.73, "mean_born_charge_e": 5.22, "shift_against_O_pm_per_MV_per_cm": 1.1}, "O": {"coordination": 3.3, "bond_A": 2.14, "bader_charge_e": -1.37, "mean_born_charge_e": -2.62}}, "mean_stress_in_the_plane_GPa": -1.9, "anions'_mean_tetragonal_shift_along_a_b_c_A": [0.21, 0.04, 0.12], "vacancies'_and_guest_anions'_sites": [{"what": "anion vacancy", "bonded_sites": ["Hf", "Hf", "Hf", "Hf"], "nearest_dopant_A": 4.2}], "effective_polar_frequency_per_cm": 243, "ions'_part_of_the_permittivity_33": {"linear": 26.3, "between fields of ±1 MV/cm": 26.5}}}, "monoclinic (P2₁/c)": {"not_found": "It distorted past our own limits for counting it as that phase. It ended 0.37 Å rms from the pure monoclinic phase, with 6 atoms over 0.7 Å from its sites, and 45% of the way to the polar phase."}}, "changes": {"from": "HfO2 with La on 6.25% of the cation sites and compensating vacancies on 1.56% of the O sites, as a (111) film at 0% biaxial strain", "the polar phase's static permittivity normal to the film": {"r²SCAN+rVV10": 0.3, "r²SCAN": 0.6, "PBEsol": 0.2, "LDA": 0.1, "methods_agree_on_the_sign": "too close to tell"}, "the polar phase's e33, in C/m²": {"r²SCAN+rVV10": -0.14, "r²SCAN": -0.11, "PBEsol": -0.12, "LDA": -0.17, "methods_agree_on_the_sign": "yes"}, "the polar phase's d33 with its plane clamped, in pm/V": {"r²SCAN+rVV10": -0.93, "r²SCAN": -1.53, "PBEsol": -0.94, "LDA": -0.71, "methods_agree_on_the_sign": "yes"}, "the tetragonal phase's static permittivity normal to the film, with its fourfold axis at about 55° to the film's normal": {"r²SCAN+rVV10": 0.9, "r²SCAN": 0.2, "PBEsol": 4.4, "LDA": 5.1, "methods_agree_on_the_sign": "too close to tell", "note": "In at least one method the other case's tetragonal cell is far from its pure phase."}}, "r²SCAN+rVV10_structure_of_the_polar_phase": {"cell_A": [[10.475, 0.067, 0.085], [0.053, 10.053, 0.085], [0.053, 0.067, 10.163]], "fractional_positions": {"La": "0.9932 0.0026 0.9931; 0.7518 0.5087 0.7519", "Hf": "0.9841 0.9910 0.5011; 0.0212 0.7525 0.7467; 0.0200 0.7568 0.2489; 0.9877 0.4884 0.0004; 0.9838 0.4898 0.4969; 0.0126 0.2595 0.7474; 0.0190 0.2625 0.2564; 0.7637 0.9822 0.7430; 0.7674 0.9940 0.2555; 0.7396 0.7676 0.0196; 0.7351 0.7616 0.4924; 0.7675 0.4895 0.2491; 0.7318 0.2574 0.0031; 0.7336 0.2562 0.4997; 0.4851 0.9921 0.9975; 0.4823 0.9941 0.4966; 0.4990 0.7648 0.7414; 0.5155 0.7585 0.2483; 0.4866 0.4892 0.0056; 0.4860 0.4872 0.5030; 0.5152 0.2517 0.7524; 0.5172 0.2578 0.2521; 0.2603 0.9903 0.7495; 0.2669 0.9905 0.2484; 0.2371 0.7534 0.9986; 0.2324 0.7572 0.4965; 0.2663 0.4830 0.7481; 0.2693 0.4902 0.2533; 0.2351 0.2635 0.0056; 0.2340 0.2564 0.4997", "O": "0.8563 0.8354 0.8672; 0.8825 0.8458 0.6225; 0.8716 0.8552 0.3764; 0.8751 0.8455 0.1351; 0.9492 0.5838 0.8176; 0.8226 0.5927 0.5447; 0.9384 0.5837 0.3067; 0.8108 0.5830 0.0501; 0.8750 0.3363 0.8821; 0.8823 0.3523 0.6214; 0.8671 0.3549 0.3764; 0.8842 0.3578 0.1296; 0.9276 0.0817 0.7810; 0.8080 0.0785 0.5569; 0.9353 0.0902 0.3188; 0.8054 0.0945 0.0831; 0.6161 0.8593 0.8735; 0.6271 0.8894 0.6238; 0.6153 0.8929 0.3745; 0.6309 0.9021 0.1272; 0.5810 0.6479 0.5871; 0.6876 0.6647 0.3121; 0.5720 0.6573 0.0705; 0.6087 0.3770 0.8833; 0.6250 0.3805 0.6220; 0.6203 0.3970 0.3748; 0.6333 0.3935 0.1283; 0.6767 0.1408 0.8302; 0.5655 0.1526 0.5729; 0.6803 0.1605 0.3240; 0.5590 0.1601 0.0730; 0.3654 0.8549 0.8721; 0.3775 0.8552 0.6187; 0.3668 0.8537 0.3716; 0.3892 0.8541 0.1203; 0.4623 0.5873 0.8231; 0.3254 0.5925 0.5749; 0.4369 0.5902 0.3240; 0.3223 0.5891 0.0735; 0.3672 0.3560 0.8753; 0.3821 0.3502 0.6258; 0.3712 0.3549 0.3782; 0.3822 0.3526 0.1282; 0.4294 0.0834 0.8167; 0.3150 0.0889 0.5713; 0.4330 0.0891 0.3199; 0.3163 0.0861 0.0667; 0.1259 0.8773 0.8631; 0.1325 0.8937 0.6199; 0.1170 0.8944 0.3739; 0.1460 0.8815 0.1305; 0.1973 0.6520 0.8185; 0.0713 0.6551 0.5683; 0.1854 0.6575 0.3221; 0.0650 0.6616 0.0643; 0.1207 0.3904 0.8763; 0.1342 0.3925 0.6273; 0.1214 0.3952 0.3772; 0.1366 0.4069 0.1282; 0.1724 0.1496 0.8322; 0.0656 0.1620 0.5638; 0.1877 0.1599 0.3226; 0.0763 0.1794 0.0861"}}, "notes_on_the_results": {"doubts": ["In every method the tetragonal cell has distorted with the cell's own period, and only 30 to 53% of the Hf and Zr that could have eight bonds keep them. That can halve its permittivity."]}, "run_times": ["one phase's search with PET-MAD, and its r²SCAN+rVV10 relaxations in our DFT code, 3 runs (95 atoms): 858 to 1,391 s each on 4 vCPUs (AMD EPYC).", "one phase's search with PET-MAD, and its r²SCAN+rVV10 relaxations in our DFT code, 3 runs (95 atoms): 836 to 1,743 s each on 8 vCPUs (AMD EPYC).", "one phase's r²SCAN+rVV10 relaxations in our DFT code as a clamped film, with starts and steps from PET-MAD, 3 runs (95 atoms): 128 to 1,332 s each on 8 vCPUs (AMD EPYC, Intel Xeon).", "r²SCAN+rVV10 relaxations and responses to fields and strains, for 2 phases, in our DFT code (95 atoms): 2,204 s on 16 vCPUs (AMD EPYC).", "the phases relaxed again in r²SCAN, in our DFT code, with steps from PET-MAD (95 atoms): 306 s on 8 vCPUs (Intel Xeon).", "r²SCAN relaxations and responses to fields and strains, for 2 phases, in our DFT code (95 atoms): 1,551 s on 16 vCPUs (AMD EPYC).", "the phases relaxed again in PBEsol, in our DFT code, with steps from PET-MAD (95 atoms): 826 s on 8 vCPUs (Intel Xeon).", "PBEsol relaxations and responses to fields and strains, for 2 phases, in our DFT code (95 atoms): 1,007 s on 16 vCPUs (AMD EPYC).", "the phases relaxed again in LDA, in our DFT code, with steps from PET-MAD (95 atoms): 141 s on 8 vCPUs (AMD EPYC).", "LDA relaxations and responses to fields and strains, for 2 phases, in our DFT code (95 atoms): 1,509 s on 16 vCPUs (AMD EPYC).", "HSE06 single points in our DFT code, with a search for lower electronic states (95 atoms): 23 s on one H100."]}